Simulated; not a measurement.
{"formula": "Y2As4O9", "space_group": "P-1", "property": "surface energy and band edges", "of": {"face": "(0 1 0)", "termination": "YO, with AsO at 0.85 Å beneath it as cut"}, "method": {"name": "r²SCAN on a slab, with HSE06 for the band edges that are marked so", "program": "dft", "known_error": "In our tests on ten faces, ionisation energies were on average 0.4 eV off in HSE06 and 0.8 in r²SCAN, and up to 1.1 and 1.7 too low (MgO), and seven faces' affinities 0.3 and 0.4 eV off on average, and up to 0.9 and 1.2; the surface energy is untested."}, "notes": ["The cut breaks 12.8 Y–O (2.27 to 2.50 Å) bonds per nm², for the two new faces together.", "The slab is bare and stoichiometric. A learned potential (PET-OMat) chose its cut and starting positions, from which r²SCAN relaxed it, with its middle held. A reconstruction may have been missed.", "The remaining notes are on the crystal's structure and ground state.", "The gap in r²SCAN is typically 20 to 30% too narrow, by our tests."], "caution": "Some of these results are doubtful; see the notes after them.", "values": {"surface_energy_J_per_m2": 0.73, "ionisation_energy_eV": 5.93, "electron_affinity_eV": 2.34, "ionisation_energy_hse06_eV": 6.42, "electron_affinity_hse06_eV": 2.05, "gap_at_face_eV": 3.6, "tensile_surface_stress_averaged_over_directions_N_per_m": 1.0, "outer_atoms_move_out_from_slab_middle_A": {"O": 0.22, "Y": -0.64}}, "structure": {"cell": {"a": 6.7, "b": 7.444, "c": 9.613, "alpha": 95.73, "beta": 104.07, "gamma": 104.51}, "sites": [["Y", "2i", 0.2224, 0.0318, 0.409], ["Y", "2i", 0.2565, 0.5594, 0.3813], ["As", "2i", 0.1849, 0.2714, 0.0715], ["As", "2i", 0.2433, 0.4177, 0.7112], ["As", "2i", 0.3077, 0.8525, 0.7047], ["As", "2i", 0.3212, 0.743, 0.0846], ["O", "2i", 0.014, 0.729, 0.3332], ["O", "2i", 0.1001, 0.829, 0.0004], ["O", "2i", 0.1249, 0.6041, 0.645], ["O", "2i", 0.1274, 0.966, 0.6232], ["O", "2i", 0.1774, 0.5156, 0.1223], ["O", "2i", 0.2189, 0.247, 0.2528], ["O", "2i", 0.3427, 0.3743, 0.559], ["O", "2i", 0.3745, 0.8426, 0.2644], ["O", "2i", 0.4103, 0.8296, 0.5505]], "relaxed_in": "r²SCAN", "starting_structure": "a guess, made by putting other elements into another crystal's structure, and relaxing or resizing it with learned potentials", "slab": {"atoms": 90, "thickness_A": 21.3, "surface_cell": {"a": 6.7, "b": 9.61, "gamma": 75.9}}}, "ground_state": {"method": "r²SCAN", "program": "dft", "energy_above_hull_meV_per_atom": 8, "magnetic_order": "none"}, "notes_on_the_results": {"notes": ["The surface stress isn't converged with thickness: a thinner slab gives 1.3 N/m.", "Another cut of this face gives 0.8 J/m²."]}, "run_times": {"this_property": ["The learned potential PET-OMat, first guess at the structure, which DFT may not use (30 atoms): 13 s on 4 vCPUs (AMD EPYC).", "The learned potential PET-OMat, screening and relaxations of candidate slabs, 4 runs: from 4.0 min (at most 128 atoms, 1 face) to 13 min (at most 128 atoms, 14 faces) on 16 vCPUs (Intel Xeon), summing to 30 min.", "r²SCAN relaxation in a fixed cell, 8 runs (6 k-points, cell with vacuum): from 43 s (60 atoms, 6 steps) to 2.7 min (90 atoms, 10 steps) on 16 vCPUs (Intel Xeon), summing to 13 min.", "r²SCAN single point, 13 runs: from 5 s (30 atoms, 30 k-points) to 71 s (90 atoms, 6 k-points, cell with vacuum) on 16 vCPUs, summing to 7.6 min.", "r²SCAN single point with band energies, 4 runs (90 atoms, bands at 17 k-points, cell with vacuum): from 1.9 min (6 k-points) to 3.4 min (9 k-points) on 16 vCPUs (Intel Xeon), summing to 11 min.", "r²SCAN single point with band energies, 2 runs (30 atoms, 18 k-points, bands at 1 k-point): 11 s each on 4 vCPUs (AMD EPYC).", "HSE06 single point with band energies (30 atoms, 18 k-points, bands at 1 k-point): 40 s on 16 vCPUs (Intel Xeon).", "HSE06 single point, 2 runs (60 atoms, 4 k-points, cell with vacuum): 2.0 to 2.1 min each on 16 vCPUs (Intel Xeon).", "Together these used 18 vCPU-hours.", "These runs were for 4 cuts of its faces together."]}}